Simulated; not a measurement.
{"material": "amorphous SiO₂/largely crystalline HfO₂ with an oxide layer of 75% Al and 25% Ga", "family": "dipole layers between amorphous silica and largely crystalline hafnia", "design": {"dopant": "Ga", "codopant": "Al", "share": 75}, "added_cations_1e14_per_cm2": {"Al": 5.44, "Ga": 1.81}, "method": "Learned potentials made this structure. NEP89 quenched the two films, and PET-MAD relaxed them, and then, with every mass set to 25 u, melted the middle of the stack at 5000 K, held it at 3200 K for 4.5 ps, cooled it to 1400 K in 9 ps and then to 100 K, and relaxed it. r²SCAN at 500 eV (PAW, Γ point, dipole correction) then relaxed it for up to 12 steps, towards 0.12 eV/Å. Atoms tagged 0 stayed where the potentials put them, and those tagged 2 moved as one body. The undoped stacks' and crystalline oxides' values were calculated beforehand in the DFT code, with the same PAW files. A threshold shift is the vacuum step of a blank, which is the same stack with a layer of HfO₂, less this stack's.", "check_against_measurements": "This method missed its check: for six elements, differences between mean shifts were 0.32 V off, where 0.25 was allowed and predicting no change gives 0.44. That supports a large change's direction, and not its size. The other quantities are unchecked. Measured with Al alone, in other stacks: +40 mV for each 10¹⁴/cm² (Suarez-Segovia et al., IEEE Electron Device Letters), and +0.12 V for 0.56 nm of its oxide (Zheng et al., IEEE Transactions on Electron Devices, 2022). No measured shift was compared for Ga.", "limits": "There is no silicon channel, gate metal or fixed charge, and the layer was put at the interface by hand. The potentials have no explicit long-range electrostatics. PET-MAD's energies favour large dipoles more than r²SCAN's do, so it probably exaggerates differences between layers. The slab's free faces can set its gap. The melt's height is fixed by an assumed volume for each oxide, which the added thickness mostly repeats.", "note": "This is one small glass. Its step scatters from glass to glass by 0.6 to 1.2 V, depending on the layer, so only the mean of many is a prediction. A state's shares are as the DFT code divides it among the atoms, and another division would give other shares.", "zero_of_the_shifts": "The blank only adds HfO₂ to HfO₂, which should shift nothing, yet its vacuum step lies 0.26 ± 0.05 V from that of the stack with no layer, for an unknown cause. So the zero of these shifts is unsure by about that much, and those from the blank were mostly more negative than the measured ones.", "threshold_shift_of_all_cells_V": {"mean": 0.193, "standard_error": 0.076, "cells": 128, "mean_from_the_stack_with_no_layer": 0.458}, "r2SCAN": {"vacuum_step_hafnia_less_silica_eV": -0.814, "slab_gap_eV": 3.91, "highest_filled_state_shares": {"Si": 0.0, "O": 0.94, "Hf": 0.04, "Ga": 0.0, "Al": 0.01}, "lowest_empty_state_shares": {"Si": 0.0, "O": 0.42, "Hf": 0.55, "Ga": 0.01, "Al": 0.03}, "threshold_shift_V": -1.161, "largest_force_left_eV_per_angstrom": 0.531, "dopants": {"Al": {"effective_coordination_number": 4.77, "oxygen_bond_angstrom": 1.848, "share_of_its_oxygens_on_Si": 0.08, "share_of_its_oxygens_on_Hf": 0.88}, "Ga": {"effective_coordination_number": 4.2, "oxygen_bond_angstrom": 1.883, "share_of_its_oxygens_on_Si": 0.22, "share_of_its_oxygens_on_Hf": 0.56}}, "Si_O_Si_bridges": 44, "oxygens_on_one_Si": 8, "O_O_bonds": 0}, "structure_from_the_learned_potentials": {"cell_angstrom": [10.5, 10.5, 29.0], "elements": "Si Si O O O Si O Si Si O O Si O O Si O O O O O O Si O O Si Si Si Si O O O Si O O O O Si O Si O O O O O Si O O O Si O O Si O Si O O Si O O O Si O Si O O O O O Si O Si O O O O Hf O Hf O Hf O O Hf O Hf Hf O O Hf O O O Hf O Hf O Hf O O O Hf O Hf O Hf Hf O Hf O O O O O O O O O O O O Hf O O O O Hf Hf O O Hf O O O Hf Hf Hf O Hf O O Hf O O O O O Ga Al O O Al O Al O Al Al O Al O O O Ga O O", "tags": "01101100010001111011011010111101100111011111110010010011101000001100010021211111222212222112121221111122111221211121212122121212122221222111221111111111111111111111", "positions_angstrom": [[5.265, 9.789, 6.494], [7.572, 5.739, 9.55], [0.964, 6.082, 13.91], [4.364, 3.748, 6.899], [8.552, 4.99, 10.621], [0.019, 4.782, 13.33], [2.082, 4.79, 7.55], [4.171, 7.804, 8.508], [0.012, 1.104, 7.221], [3.507, 9.86, 12.196], [4.382, 6.175, 8.227], [0.307, 8.926, 6.23], [2.952, 1.602, 7.704], [1.157, 8.658, 14.504], [9.205, 8.773, 11.529], [7.743, 2.178, 13.51], [6.834, 2.575, 10.98], [5.263, 8.869, 7.872], [9.827, 2.519, 11.152], [9.502, 9.373, 16.17], [6.665, 4.502, 9.02], [3.717, 8.327, 11.666], [1.77, 2.922, 9.464], [0.81, 10.486, 6.333], [8.493, 1.184, 14.527], [8.231, 9.89, 6.467], [1.139, 7.676, 13.292], [6.623, 7.205, 11.983], [3.355, 4.564, 13.093], [1.609, 0.547, 15.787], [0.596, 0.721, 8.719], [6.513, 2.023, 12.489], [0.853, 3.628, 14.134], [3.448, 6.298, 5.858], [4.139, 8.991, 5.568], [7.775, 8.354, 12.166], [2.77, 0.694, 11.651], [3.305, 2.118, 12.09], [2.056, 1.378, 9.037], [2.485, 7.537, 12.357], [9.35, 8.232, 10.03], [9.967, 1.129, 13.687], [6.643, 6.796, 10.396], [5.436, 3.05, 13.127], [9.907, 4.106, 10.593], [1.191, 0.693, 11.93], [1.498, 8.148, 5.439], [10.365, 4.466, 9.026], [10.157, 1.152, 12.025], [6.758, 9.815, 5.808], [2.825, 8.132, 7.649], [5.894, 3.394, 9.933], [8.307, 6.558, 8.319], [2.994, 7.885, 6.042], [3.882, 8.065, 10.087], [2.925, 0.512, 10.049], [4.162, 3.482, 12.253], [8.932, 0.849, 6.858], [10.37, 8.01, 12.349], [9.318, 9.075, 5.54], [3.603, 5.219, 7.119], [0.397, 2.699, 7.111], [4.455, 2.186, 7.506], [5.073, 0.924, 6.669], [4.66, 4.033, 10.802], [0.338, 4.784, 11.744], [5.297, 2.321, 8.905], [10.45, 8.149, 7.648], [1.056, 3.74, 8.22], [5.194, 8.047, 12.359], [9.045, 8.014, 8.478], [8.076, 9.159, 7.9], [2.169, 5.809, 23.502], [3.606, 6.401, 15.37], [9.165, 5.809, 23.498], [5.313, 6.983, 16.137], [0.821, 5.24, 17.526], [3.94, 6.031, 19.379], [2.03, 4.781, 19.874], [5.725, 9.407, 18.075], [9.158, 2.999, 23.558], [2.164, 0.558, 23.508], [0.416, 1.85, 23.136], [0.42, 0.597, 21.552], [5.614, 9.782, 14.022], [9.172, 9.688, 22.038], [9.17, 0.56, 23.509], [0.415, 3.323, 21.749], [3.917, 7.098, 23.134], [6.46, 5.461, 15.805], [9.304, 1.964, 19.56], [5.667, 8.248, 23.561], [7.142, 1.543, 19.617], [5.662, 0.558, 23.494], [9.033, 8.943, 18.279], [7.425, 0.591, 21.551], [2.168, 4.436, 22.03], [8.77, 5.008, 17.517], [9.421, 4.602, 19.891], [0.272, 2.656, 17.653], [2.582, 4.874, 14.818], [5.43, 9.732, 19.969], [9.162, 4.434, 22.032], [7.403, 5.845, 21.552], [0.366, 6.196, 19.393], [2.166, 3.673, 18.129], [8.803, 7.116, 19.425], [5.66, 4.438, 22.034], [2.169, 3.001, 23.558], [9.417, 9.863, 19.984], [2.167, 8.251, 23.56], [7.448, 3.37, 18.753], [2.314, 10.045, 19.915], [5.692, 5.13, 19.896], [7.422, 8.569, 21.749], [2.385, 8.865, 16.774], [5.662, 5.806, 23.512], [5.259, 1.885, 19.655], [3.905, 0.589, 21.546], [3.763, 4.817, 17.885], [5.668, 9.68, 22.031], [5.66, 2.999, 23.558], [0.458, 10.015, 18.026], [3.918, 8.565, 21.741], [7.332, 8.235, 17.213], [3.912, 1.849, 23.128], [0.581, 2.183, 15.632], [3.914, 3.313, 21.733], [2.142, 7.276, 19.401], [7.416, 7.098, 23.136], [0.42, 8.569, 21.739], [0.422, 5.846, 21.547], [7.41, 3.319, 21.739], [0.472, 0.914, 19.482], [0.42, 7.102, 23.13], [2.169, 9.687, 22.032], [3.921, 5.842, 21.55], [7.593, 5.437, 19.274], [4.065, 0.192, 17.872], [7.4, 0.08, 18.25], [7.413, 1.852, 23.13], [9.172, 8.248, 23.561], [2.319, 1.968, 19.259], [9.068, 1.874, 15.854], [4.965, 9.081, 16.116], [6.056, 0.489, 12.491], [1.989, 8.872, 18.534], [3.819, 0.822, 19.637], [7.573, 10.325, 14.733], [2.372, 3.308, 16.086], [0.786, 9.426, 16.062], [6.781, 5.923, 12.877], [8.078, 8.521, 15.535], [9.04, 4.703, 13.827], [9.224, 3.381, 18.404], [9.852, 6.144, 16.737], [8.955, 6.878, 15.374], [3.462, 10.246, 16.208], [4.974, 7.372, 18.209], [9.262, 10.399, 11.523], [4.195, 0.386, 14.727], [7.66, 5.728, 14.477], [10.475, 7.51, 17.716], [6.587, 7.96, 14.668]]}, "structure_after_r2SCAN": {"cell_angstrom": [10.5, 10.5, 29.0], "elements": "Si Si O O O Si O Si Si O O Si O O Si O O O O O O Si O O Si Si Si Si O O O Si O O O O Si O Si O O O O O Si O O O Si O O Si O Si O O Si O O O Si O Si O O O O O Si O Si O O O O Hf O Hf O Hf O O Hf O Hf Hf O O Hf O O O Hf O Hf O Hf O O O Hf O Hf O Hf Hf O Hf O O O O O O O O O O O O Hf O O O O Hf Hf O O Hf O O O Hf Hf Hf O Hf O O Hf O O O O O Ga Al O O Al O Al O Al Al O Al O O O Ga O O", "tags": "01101100010001111011011010111101100111011111110010010011101000001100010021211111222212222112121221111122111221211121212122121212122221222111221111111111111111111111", "positions_angstrom": [[5.265, 9.789, 6.494], [7.57, 5.744, 9.561], [1.065, 6.416, 13.856], [4.364, 3.748, 6.899], [8.569, 5.05, 10.634], [0.092, 5.074, 13.385], [2.082, 4.79, 7.55], [4.171, 7.804, 8.508], [0.012, 1.104, 7.221], [3.672, 10.025, 12.146], [4.382, 6.175, 8.227], [0.307, 8.926, 6.23], [2.952, 1.602, 7.704], [1.443, 8.916, 14.479], [9.258, 8.91, 11.436], [7.841, 2.596, 13.584], [6.909, 2.77, 10.982], [5.263, 8.869, 7.872], [9.891, 2.607, 11.052], [9.861, 10.038, 16.005], [6.665, 4.502, 9.02], [3.852, 8.48, 11.645], [1.781, 2.926, 9.451], [0.81, 10.486, 6.333], [8.734, 1.575, 14.467], [8.231, 9.89, 6.467], [1.255, 7.989, 13.233], [6.72, 7.293, 12.038], [3.395, 4.791, 12.97], [1.998, 1.014, 15.496], [0.596, 0.721, 8.719], [6.658, 2.301, 12.526], [1.026, 3.992, 14.176], [3.448, 6.298, 5.858], [4.139, 8.991, 5.568], [7.853, 8.482, 12.11], [2.828, 0.807, 11.628], [3.253, 2.252, 12.13], [2.056, 1.378, 9.037], [2.567, 7.743, 12.29], [9.4, 8.184, 10.022], [9.965, 1.217, 13.442], [6.673, 6.774, 10.482], [5.449, 3.211, 13.088], [9.934, 4.197, 10.606], [1.234, 0.701, 11.791], [1.498, 8.148, 5.439], [10.365, 4.466, 9.026], [10.203, 1.21, 11.841], [6.758, 9.815, 5.808], [2.825, 8.132, 7.649], [5.882, 3.42, 9.919], [8.307, 6.558, 8.319], [2.994, 7.885, 6.042], [3.962, 8.126, 10.08], [3.017, 0.598, 10.032], [4.153, 3.6, 12.227], [8.932, 0.849, 6.858], [10.476, 8.355, 12.342], [9.318, 9.075, 5.54], [3.603, 5.219, 7.119], [0.397, 2.699, 7.111], [4.455, 2.186, 7.506], [5.073, 0.924, 6.669], [4.627, 4.059, 10.739], [0.309, 4.915, 11.792], [5.297, 2.321, 8.905], [10.45, 8.149, 7.648], [1.056, 3.74, 8.22], [5.319, 8.197, 12.343], [9.045, 8.014, 8.478], [8.076, 9.159, 7.9], [2.646, 6.77, 23.268], [4.121, 6.793, 14.994], [9.642, 6.77, 23.265], [5.462, 7.473, 16.263], [1.574, 6.031, 16.927], [4.354, 6.919, 19.249], [2.513, 5.621, 19.579], [6.168, 10.229, 17.847], [9.635, 3.961, 23.324], [2.641, 1.52, 23.274], [0.893, 2.812, 22.902], [0.897, 1.558, 21.319], [5.896, 10.015, 13.913], [9.648, 10.649, 21.805], [9.647, 1.522, 23.276], [0.892, 4.285, 21.516], [4.394, 8.06, 22.9], [7.022, 6.251, 16.414], [9.731, 2.796, 19.389], [6.143, 9.21, 23.328], [7.58, 2.387, 19.349], [6.139, 1.52, 23.261], [9.496, 9.734, 18.1], [7.902, 1.553, 21.318], [2.645, 5.398, 21.797], [9.572, 5.776, 17.332], [9.877, 5.475, 19.677], [0.787, 3.448, 17.586], [2.812, 5.4, 14.693], [5.891, 10.782, 19.716], [9.639, 5.396, 21.799], [7.88, 6.806, 21.318], [0.797, 6.993, 19.093], [2.781, 4.504, 17.841], [9.371, 7.927, 19.188], [6.137, 5.4, 21.801], [2.646, 3.962, 23.325], [9.903, 10.751, 19.75], [2.644, 9.212, 23.326], [7.944, 4.252, 18.474], [2.798, 10.94, 19.7], [6.166, 6.033, 19.624], [7.898, 9.531, 21.516], [2.826, 9.45, 16.623], [6.139, 6.768, 23.279], [5.712, 2.835, 19.291], [4.382, 1.551, 21.313], [4.294, 5.874, 17.556], [6.144, 10.642, 21.797], [6.136, 3.96, 23.325], [0.942, 10.818, 17.802], [4.395, 9.527, 21.508], [7.763, 8.942, 17.225], [4.389, 2.811, 22.894], [0.993, 2.667, 15.687], [4.391, 4.274, 21.5], [2.521, 8.127, 19.262], [7.893, 8.06, 22.902], [0.897, 9.531, 21.506], [0.898, 6.808, 21.313], [7.886, 4.28, 21.506], [0.94, 1.783, 19.256], [0.897, 8.064, 22.896], [2.645, 10.648, 21.799], [4.398, 6.804, 21.317], [7.996, 6.29, 18.786], [4.465, 0.939, 17.59], [7.864, 0.897, 18.006], [7.889, 2.814, 22.896], [9.649, 9.21, 23.328], [2.848, 2.816, 18.991], [9.513, 2.324, 15.669], [5.337, 9.584, 16.006], [6.41, 0.718, 12.446], [2.512, 9.725, 18.379], [4.338, 1.684, 19.375], [7.765, 10.748, 14.762], [2.919, 3.811, 15.92], [1.157, 9.881, 15.947], [6.902, 6.16, 13.123], [8.404, 9.088, 15.496], [9.192, 5.169, 14.074], [9.745, 4.218, 18.305], [10.524, 6.879, 16.362], [9.349, 7.555, 15.22], [3.814, 10.84, 15.99], [5.297, 8.327, 18.228], [9.298, 10.513, 11.23], [4.514, 0.741, 14.446], [7.888, 6.371, 14.698], [10.997, 8.279, 17.401], [6.924, 8.286, 14.718]]}, "run_times": ["melt and quench of 2 cells with the learned potential PET-MAD, 64 runs (164 atoms): 2,020 to 6,448 s each on 4 vCPUs (AMD EPYC, Intel Xeon).", "r²SCAN relaxation, 128 runs (164 atoms): 102 to 666 s each on 16 vCPUs (AMD EPYC, Intel Xeon).", "HSE06 single point, 4 runs (164 atoms): 408 to 1,128 s each on 16 vCPUs (AMD EPYC, Intel Xeon)."]}